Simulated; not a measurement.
{"formula": "Ni3Cu", "space_group": "C2/m", "property": "electric field gradients and quadrupole couplings", "method": {"name": "r²SCAN", "program": "our DFT code", "known_error": "In our tests on 74 crystals, none a known magnet or with a U, 83 quadrupole couplings lay typically 10% from the measured ones, but small ones can be far off, and in four salts with nearly degenerate d orbitals Fe's Mössbauer splittings were mostly 1.6 to 3 times too large."}, "notes": ["The gradients are for atoms at rest. Vzz is the tensor's principal value of largest size. A coupling is the size of eQVzz/h, for the isotope's tabulated quadrupole moment Q (Stone, IAEA, INDC(NDS)-0833, 2021). A site's number counts its element's sites in the structure's order.", "The gradients are those of the magnetic state, whose order, uneven filling of the orbitals or slight distortion can give a site a gradient or an asymmetry that the structure's symmetry forbids. Where it makes a site's atoms differ, the largest is given. An NQR line leaves out the hyperfine field of that order, which would split it.", "The remaining notes are on the crystal's structure and ground state.", "r²SCAN can give a metal moments that are too large, or that the real one lacks, and can choose the wrong order."], "caution": "Some of these results are doubtful; see the notes after them.", "values": {"sites": {"Ni1": {"Vzz_1e21_V_per_m2": -2.87, "asymmetry": 0.32, "isotope": "61Ni", "quadrupole_coupling_size_MHz": 11.2, "highest_NQR_line_MHz": 5.72}, "Ni2": {"Vzz_1e21_V_per_m2": -0.53, "asymmetry": 0.47, "isotope": "61Ni", "quadrupole_coupling_size_MHz": 2.06, "highest_NQR_line_MHz": 1.07}, "Cu": {"Vzz_1e21_V_per_m2": -0.58, "asymmetry": 0.69, "Vzz_axis": "towards a neighbouring Ni", "isotope": "63Cu", "quadrupole_coupling_size_MHz": 3.09, "highest_NQR_line_MHz": 1.66}}}, "structure": {"cell": {"a": 8.217, "b": 2.471, "c": 4.291, "beta": 100.14}, "sites": [["Ni", "2a", 0, 0, 0], ["Ni", "4i", 0.2522, 0, 0.7542], ["Cu", "2d", 0, 0.5, 0.5]], "relaxed_in": "r²SCAN", "starting_structure": "a calculated one from the Alexandria database"}, "ground_state": {"method": "r²SCAN", "program": "our DFT code", "energy_above_hull_meV_per_atom": 38, "magnetic_order": "ferromagnetic"}, "notes_on_the_results": {"notes": ["By Löwdin's projections, Cu's d orbitals hold 9.75 electrons, and dxy + dx²−y² − (dxz + dyz)/2 − dz² is 0.00, with z along the axis of Vzz. These counts move charge from anions to cations, so they compare only between sites with like neighbours, and to about 0.03 electron. A positive imbalance makes Vzz more positive, but uneven p orbitals, which aren't counted, often outweigh it.", "The gradient at Ni1 and Ni2 is less sure than the known error says. In our repeats of gradients over 0.3 × 10²¹ V/m² that passed our other checks, our DFT code's and VASP's sizes differed by over a quarter at 17 of 48 sites of Ni and 12 of 44 of Ir, against 4% of all others.", "At Ni1 and Ni2, a coarser mesh of k-points may change the gradient by up to a quarter, or by 0.04 × 10²¹ V/m² where it is small.", "The remaining notes are on the crystal's structure and ground state.", "Another structure of this formula, one from Alexandria in space group R-3m, lies 12 meV per atom below the crystal."]}, "run_times": {"this_property": ["Our DFT code, r²SCAN single point with electric field gradients, 2 runs (4 atoms, spin-polarised): 2.0 min (9,600 k-points) and 4.7 min (25,200 k-points) on 16 vCPUs (AMD EPYC).", "Our DFT code, r²SCAN single point (4 atoms, 5,184 k-points, spin-polarised): 79 s on 16 vCPUs (AMD EPYC).", "Together these used 2.1 vCPU-hours."]}}